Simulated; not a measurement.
{"formula": "SrLaPt2Ge4", "space_group": "Amm2", "property": "electric field gradients and quadrupole couplings", "method": {"name": "r²SCAN", "program": "dft", "known_error": "These runs use's own PAW data, which differ from the ground state's."}, "notes": ["The gradients are for atoms at rest. Vzz is the tensor's principal value of largest size. A coupling is the size of eQVzz/h, for the isotope's tabulated quadrupole moment Q (Stone, IAEA, INDC(NDS)-0833, 2021). A site's number counts its element's sites in the structure's order.", "Spin–orbit coupling is left out, which can move the gradients at and beside Pt. In our tests it moved some heavy elements' by next to nothing, and Bi's in Bi₂Se₃ by over half."], "structure": {"cell": {"a": 4.38, "b": 4.472, "c": 17.514}, "sites": [["Sr", "2a", 0, 0, 0], ["La", "2b", 0.5, 0, 0.2162], ["Pt", "2a", 0, 0, 0.786], ["Pt", "2b", 0.5, 0, 0.4256], ["Ge", "2a", 0, 0, 0.3566], ["Ge", "2a", 0, 0, 0.6458], ["Ge", "2b", 0.5, 0, 0.5682], ["Ge", "2b", 0.5, 0, 0.8571]], "relaxed_in": "r²SCAN", "starting_structure": "a calculated one from the Open Quantum Materials Database"}, "values": {"sites": {"Sr": {"Vzz_1e21_V_per_m2": 2.04, "asymmetry": 0.21, "isotope": "87Sr", "quadrupole_coupling_size_MHz": 15.0, "highest_NQR_line_MHz": 2.5}, "La": {"Vzz_1e21_V_per_m2": 3.88, "asymmetry": 0.59, "isotope": "139La", "quadrupole_coupling_size_MHz": 19.3, "highest_NQR_line_MHz": 3.99}, "Pt1": {"Vzz_1e21_V_per_m2": 7.58, "asymmetry": 0.34, "Vzz_axis": "along b"}, "Pt2": {"Vzz_1e21_V_per_m2": -8.81, "asymmetry": 0.78, "Vzz_axis": "along c (towards a neighbouring Ge)"}, "Ge1": {"Vzz_1e21_V_per_m2": -7.79, "asymmetry": 0.61, "isotope": "73Ge", "quadrupole_coupling_size_MHz": 36.9, "highest_NQR_line_MHz": 5.97}, "Ge2": {"Vzz_1e21_V_per_m2": 8.28, "asymmetry": 0.04, "isotope": "73Ge", "quadrupole_coupling_size_MHz": 39.2, "highest_NQR_line_MHz": 6.54}, "Ge3": {"Vzz_1e21_V_per_m2": 9.19, "asymmetry": 0.01, "isotope": "73Ge", "quadrupole_coupling_size_MHz": 43.6, "highest_NQR_line_MHz": 7.26}, "Ge4": {"Vzz_1e21_V_per_m2": -7.45, "asymmetry": 0.39, "isotope": "73Ge", "quadrupole_coupling_size_MHz": 35.3, "highest_NQR_line_MHz": 5.81}}}, "ground_state": {"method": "r²SCAN", "program": "dft", "energy_above_hull_meV_per_atom": 4, "magnetic_order": "none"}, "notes_on_the_results": {"notes": ["By Löwdin's projections in the DFT code, Pt1's d orbitals hold 8.92 electrons, and dxy + dx²−y² − (dxz + dyz)/2 − dz² is +0.06, with z along the axis of Vzz; Pt2's d orbitals hold 8.95 electrons, and dxy + dx²−y² − (dxz + dyz)/2 − dz² is −0.05, with z along the axis of Vzz. These counts move charge from anions to cations, so they compare only between sites with like neighbours, and to about 0.03 electron. A positive imbalance makes Vzz more positive, but uneven p orbitals, which aren't counted, often outweigh it.", "The gradient at Pt1 and Pt2 is what is left of large parts that cancel.", "At Sr, La, Ge1, Ge2, Ge3 and Ge4, a coarser mesh of k-points may change the gradient by up to a quarter, or by 0.04 × 10²¹ V/m² where it is small.", "We haven't compared a gradient at Pt1 and Pt2 with measurement, so the known error doesn't cover it."]}, "run_times": {"this_property": ["r²SCAN single point with electric field gradients (8 atoms, 2,376 k-points): 3.3 min on 4 vCPUs (Intel Xeon).", "r²SCAN single point with electric field gradients on a coarser k-mesh as a check (8 atoms, 1,188 k-points): 2.4 min on 4 vCPUs (Intel Xeon).", "r²SCAN single point (8 atoms, 512 k-points): 53 s on 4 vCPUs (AMD EPYC).", "Together these used 26 vCPU-minutes."]}}